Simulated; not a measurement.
{"material": "amorphous Hf₀.₈Si₀.₂O₁.₄₅N₀.₃₆ on monolayer MoTe₂", "family": "amorphous insulators on monolayer channels", "design": {"channel": "MoTe2", "host": "Hf", "guest": "Si", "share": 0.2, "nitrogen": 0.2}, "what": "one cell of amorphous Hf₀.₈Si₀.₂O₁.₄₅N₀.₃₆", "formula": "Hf28N12O52Si7", "method": "Quenched from the melt with the learned potential PET-MAD, which also gave the vibrations, and relaxed with its cell in r²SCAN (our DFT code). The gap with vibrations is from one snapshot, so its difference from the gap at rest is noisy. A gap is at Γ. It passes over one filled level for every 20 anions, and up to as many empty ones that are spread over fewer than ten atoms. The optical permittivity is from r²SCAN in VASP.", "check_against_measurements": {"summary": "This method failed its check, against 20 barriers for holes by photoemission on MoS₂ and WS₂ of one or more layers. A change of insulator was 1.31 eV off (root mean square), where 0.5 was allowed and predicting no change gives 1.28. The values were 1.0 eV off, and the worst, one each of TiO₂ and ZnO, 2.5 eV. Three changes of channel on silica were 0.95 eV off, against 0.57. Six conduction edges by internal photoemission were from 0.4 eV too low to 1.4 eV too high. These figures are from before hydrogen was tethered to the anions in the melt. The channel's gap, which the barrier for electrons subtracts, is unchecked, as are the density, the permittivity and the bonds.", "properties": {}}, "caveats": ["By our own rule, a cell is partly crystallised if its cations' strongest Bragg peak is over half a perfect crystal's. Glassy ones have 0.15 to 0.4 of it, and some lie between.", "The hybrid's gaps of these glasses can miss those of real films by about 2 eV either way. Silica's is 9.9 eV against a measured 8.9 (Afanas'ev and Stesmans, 2000)."], "quench_ps": 14.1, "partly_crystallised": false, "density_g_cm3": 7.984, "optical_permittivity_zz": 4.162, "gap_ev": {"r2scan": 3.821, "hse06": 4.763, "dielectric_dependent_pbe0": 5.435, "dielectric_dependent_pbe0_with_vibrations": 5.165}, "cations": {"Hf": {"anions_around": 6.393, "median_bond_angstrom": 2.136}, "Si": {"anions_around": 4.0, "median_bond_angstrom": 1.667}}, "largest_force_left_ev_angstrom": 0.011, "structure_from_learned_potential": {"lattice_angstrom": [[10.899, 0.0, 0.0], [0.0, 10.899, 0.0], [0.0, 0.0, 10.899]], "sites_fractional": [["Hf", 0.4806, 0.8189, 0.5711], ["O", 0.0648, 0.156, 0.9009], ["N", 0.7257, 0.5375, 0.1431], ["O", 0.7476, 0.0148, 0.2012], ["Hf", 0.4624, 0.9363, 0.939], ["Hf", 0.8081, 0.765, 0.4827], ["Si", 0.4041, 0.7354, 0.3292], ["Hf", 0.113, 0.6399, 0.2656], ["O", 0.339, 0.4648, 0.6167], ["N", 0.9072, 0.0059, 0.994], ["O", 0.5348, 0.8629, 0.7695], ["Hf", 0.5628, 0.3006, 0.3168], ["N", 0.8574, 0.0891, 0.7454], ["O", 0.0194, 0.6908, 0.9089], ["N", 0.6654, 0.9886, 0.9408], ["Hf", 0.2615, 0.1678, 0.9087], ["Hf", 0.2416, 0.6212, 0.6472], ["N", 0.5176, 0.4084, 0.9549], ["Hf", 0.6405, 0.701, 0.1382], ["Si", 0.0637, 0.4432, 0.4388], ["O", 0.8807, 0.2362, 0.1073], ["O", 0.1671, 0.3291, 0.4378], ["O", 0.3821, 0.6695, 0.4644], ["O", 0.624, 0.2682, 0.1263], ["Si", 0.8294, 0.5092, 0.5819], ["Hf", 0.0713, 0.5187, 0.9288], ["O", 0.7115, 0.7873, 0.3049], ["O", 0.9497, 0.7463, 0.3602], ["Hf", 0.5548, 0.6719, 0.8133], ["Hf", 0.7379, 0.1372, 0.0519], ["Hf", 0.3547, 0.4471, 0.4387], ["O", 0.4801, 0.8579, 0.3794], ["O", 0.6965, 0.5806, 0.8705], ["O", 0.0637, 0.7951, 0.1584], ["Hf", 0.3859, 0.1005, 0.1928], ["Hf", 0.1318, 0.1499, 0.3757], ["O", 0.8683, 0.8754, 0.6227], ["Hf", 0.237, 0.3928, 0.1455], ["O", 0.653, 0.9029, 0.5355], ["N", 0.592, 0.1008, 0.6868], ["Hf", 0.9711, 0.7604, 0.7546], ["N", 0.9321, 0.4047, 0.5196], ["O", 0.0522, 0.9427, 0.7885], ["O", 0.7805, 0.1938, 0.5535], ["O", 0.2121, 0.0511, 0.0693], ["Si", 0.8489, 0.2825, 0.4552], ["Hf", 0.6972, 0.9599, 0.7334], ["O", 0.4874, 0.6717, 0.2281], ["O", 0.1339, 0.2509, 0.2041], ["N", 0.005, 0.4868, 0.2993], ["O", 0.4242, 0.9321, 0.1302], ["O", 0.3094, 0.8155, 0.9634], ["Hf", 0.0268, 0.1377, 0.0953], ["O", 0.5245, 0.3256, 0.7108], ["O", 0.9121, 0.4447, 0.9421], ["Hf", 0.3885, 0.4078, 0.8152], ["Hf", 0.4342, 0.1738, 0.6235], ["O", 0.0245, 0.0304, 0.2472], ["O", 0.8827, 0.6399, 0.6335], ["O", 0.7457, 0.4264, 0.6662], ["O", 0.4301, 0.2664, 0.4606], ["N", 0.4356, 0.1477, 0.9973], ["O", 0.1043, 0.0449, 0.546], ["O", 0.2671, 0.5162, 0.2864], ["O", 0.2706, 0.0546, 0.3212], ["O", 0.728, 0.2607, 0.9041], ["Hf", 0.2199, 0.9338, 0.6751], ["O", 0.766, 0.5772, 0.456], ["Hf", 0.729, 0.4425, 0.9762], ["Hf", 0.918, 0.048, 0.5626], ["O", 0.8086, 0.8263, 0.8403], ["Hf", 0.9067, 0.8839, 0.2331], ["N", 0.7516, 0.3257, 0.3463], ["Hf", 0.6461, 0.9613, 0.3501], ["O", 0.3321, 0.7849, 0.6759], ["O", 0.1433, 0.563, 0.4857], ["O", 0.5194, 0.4639, 0.3718], ["Hf", 0.8169, 0.4907, 0.2958], ["O", 0.3062, 0.2367, 0.7425], ["O", 0.1424, 0.5579, 0.0983], ["Si", 0.9662, 0.0512, 0.8507], ["O", 0.3116, 0.005, 0.8226], ["O", 0.1149, 0.7742, 0.6394], ["O", 0.2693, 0.7677, 0.271], ["N", 0.243, 0.3603, 0.9581], ["O", 0.3682, 0.9991, 0.5785], ["O", 0.8002, 0.8048, 0.0868], ["N", 0.4034, 0.3028, 0.1868], ["Hf", 0.698, 0.2535, 0.7233], ["O", 0.5368, 0.105, 0.3074], ["O", 0.5917, 0.6871, 0.6314], ["Hf", 0.2343, 0.8682, 0.1084], ["O", 0.557, 0.7616, 0.9839], ["O", 0.9528, 0.1818, 0.4185], ["Si", 0.4893, 0.2909, 0.0486], ["O", 0.8384, 0.9545, 0.4093], ["O", 0.1346, 0.5342, 0.7582], ["Si", 0.7908, 0.898, 0.9702], ["O", 0.391, 0.5912, 0.803]]}, "structure_after_r2scan": {"lattice_angstrom": [[10.684, 0.07, -0.127], [0.07, 10.992, -0.006], [-0.127, -0.006, 10.972]], "sites_fractional": [["Hf", 0.4742, 0.8422, 0.5653], ["O", 0.0579, 0.152, 0.9003], ["N", 0.734, 0.5386, 0.1443], ["O", 0.7468, 0.0133, 0.1981], ["Hf", 0.457, 0.9374, 0.9377], ["Hf", 0.7825, 0.7612, 0.4916], ["Si", 0.4047, 0.7327, 0.3318], ["Hf", 0.1093, 0.6434, 0.263], ["O", 0.349, 0.4653, 0.6106], ["N", 0.9021, 0.0022, 0.99], ["O", 0.5296, 0.8701, 0.7642], ["Hf", 0.5677, 0.3011, 0.3159], ["N", 0.8511, 0.0885, 0.742], ["O", 0.0219, 0.6718, 0.8921], ["N", 0.6569, 0.9893, 0.941], ["Hf", 0.2554, 0.1777, 0.9114], ["Hf", 0.2546, 0.6235, 0.6467], ["N", 0.5059, 0.4159, 0.9595], ["Hf", 0.6379, 0.6968, 0.135], ["Si", 0.073, 0.4363, 0.4395], ["O", 0.875, 0.2327, 0.1059], ["O", 0.1762, 0.32, 0.4385], ["O", 0.3901, 0.6755, 0.4693], ["O", 0.6213, 0.2775, 0.1255], ["Si", 0.8348, 0.5065, 0.5796], ["Hf", 0.0826, 0.5046, 0.9312], ["O", 0.7034, 0.7857, 0.3026], ["O", 0.944, 0.726, 0.3464], ["Hf", 0.5897, 0.6856, 0.804], ["Hf", 0.7261, 0.1373, 0.0519], ["Hf", 0.361, 0.4429, 0.4376], ["O", 0.4751, 0.8607, 0.375], ["O", 0.7081, 0.5708, 0.874], ["O", 0.0621, 0.7969, 0.1538], ["Hf", 0.3784, 0.1058, 0.1904], ["Hf", 0.1325, 0.1371, 0.3767], ["O", 0.8566, 0.874, 0.6232], ["Hf", 0.2147, 0.3911, 0.1661], ["O", 0.6424, 0.9388, 0.5274], ["N", 0.586, 0.1098, 0.6944], ["Hf", 0.9637, 0.7604, 0.7547], ["N", 0.9383, 0.4017, 0.5167], ["O", 0.0461, 0.9384, 0.7903], ["O", 0.7768, 0.1976, 0.5496], ["O", 0.21, 0.0519, 0.0688], ["Si", 0.851, 0.2815, 0.4536], ["Hf", 0.6907, 0.9647, 0.7291], ["O", 0.4855, 0.6716, 0.2279], ["O", 0.13, 0.2347, 0.2149], ["N", 0.0216, 0.4727, 0.2944], ["O", 0.429, 0.9373, 0.1293], ["O", 0.3029, 0.8201, 0.9664], ["Hf", 0.0224, 0.1314, 0.0957], ["O", 0.5255, 0.3322, 0.712], ["O", 0.9185, 0.4332, 0.9417], ["Hf", 0.3904, 0.4236, 0.8079], ["Hf", 0.4288, 0.1841, 0.6296], ["O", 0.0207, 0.0235, 0.2476], ["O", 0.8867, 0.6353, 0.6342], ["O", 0.7507, 0.4262, 0.6631], ["O", 0.4388, 0.2652, 0.463], ["N", 0.4323, 0.1546, 0.0021], ["O", 0.0979, 0.0339, 0.5491], ["O", 0.2692, 0.5223, 0.2921], ["O", 0.27, 0.0398, 0.3176], ["O", 0.7233, 0.2593, 0.9048], ["Hf", 0.2129, 0.9325, 0.6802], ["O", 0.7671, 0.5734, 0.456], ["Hf", 0.7359, 0.4355, 0.9832], ["Hf", 0.9085, 0.0439, 0.5579], ["O", 0.794, 0.8196, 0.8421], ["Hf", 0.9037, 0.8753, 0.2352], ["N", 0.7591, 0.3294, 0.3398], ["Hf", 0.6408, 0.9624, 0.341], ["O", 0.3325, 0.7917, 0.6674], ["O", 0.1465, 0.5546, 0.4963], ["O", 0.527, 0.4628, 0.3738], ["Hf", 0.828, 0.4933, 0.2977], ["O", 0.3036, 0.2514, 0.752], ["O", 0.1349, 0.5594, 0.0992], ["Si", 0.9599, 0.0487, 0.8503], ["O", 0.3061, 0.0112, 0.8224], ["O", 0.1138, 0.7643, 0.6502], ["O", 0.2656, 0.7656, 0.2745], ["N", 0.2181, 0.3511, 0.9823], ["O", 0.3623, 0.0058, 0.5815], ["O", 0.7951, 0.8039, 0.0863], ["N", 0.3958, 0.3062, 0.1927], ["Hf", 0.7012, 0.2557, 0.7237], ["O", 0.5361, 0.1102, 0.3014], ["O", 0.6335, 0.7272, 0.6135], ["Hf", 0.2343, 0.8717, 0.1134], ["O", 0.5585, 0.7593, 0.9751], ["O", 0.952, 0.1752, 0.4206], ["Si", 0.4782, 0.3005, 0.0531], ["O", 0.8387, 0.9417, 0.4083], ["O", 0.2015, 0.5227, 0.7863], ["Si", 0.783, 0.8967, 0.9705], ["O", 0.4347, 0.6016, 0.7716]]}, "run_times": ["r²SCAN and HSE06 on the channel in our DFT code, 2 runs (3 to 12 atoms): 17 to 235 s each on 16 vCPUs (AMD EPYC, Intel Xeon).", "melt, quench and vibrations of the glass with PET-MAD, 6 runs (99 atoms): 924 to 2,653 s each on 4 vCPUs (AMD EPYC, Intel Xeon).", "r²SCAN relaxation of the glass in our DFT code, 6 runs (99 atoms): 152 to 981 s each on 16 vCPUs (AMD EPYC, Intel Xeon).", "levels of the glass in our DFT code, once with HSE06 and twice with dielectric-dependent PBE0, 6 runs (99 atoms): 371 to 793 s each on 16 vCPUs (AMD EPYC, Intel Xeon).", "melt and quench of the film with PET-MAD, 16 runs (153 atoms): 933 to 1,965 s each on 4 vCPUs (AMD EPYC, Intel Xeon).", "relaxation of the sheet on the film with PET-MAD and D3, 16 runs (189 atoms): 370 to 1,001 s each on 4 vCPUs (AMD EPYC, Intel Xeon).", "r²SCAN+rVV10 relaxation of the stack in our DFT code, 16 runs (189 atoms): 131 to 478 s each on 16 vCPUs (AMD EPYC, Intel Xeon)."]}